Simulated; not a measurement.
{"formula": "La4CuO7", "space_group": "C2/m", "property": "effective masses", "method": {"name": "r²SCAN without spin–orbit coupling or phonons, as the bare bands' conductivity masses, averaged over each edge's carriers at 300 K", "program": "The DFT code and BoltzTraP2 26.3.1", "known_error": "We have no test on magnets, whose masses depend strongly on the functional."}, "notes": ["A carrier's mass is the harmonic mean over directions.", "The distance to the next band is the least at one k-point, among the states within 0.1 eV of the edge.", "The masses are averaged over magnetic domains.", "The moments are held in their order, which a real crystal may have lost at 300 K. Another order, even of nearly the same energy, can halve or double a heavy mass.", "Values are capped at 50 mₑ. A heavier mass is only rough, and the interpolation's noise can make it far too light.", "The remaining notes are on the crystal's structure and ground state.", "r²SCAN can choose the wrong magnetic order, or give one to a crystal that really has none."], "caution": "Some of these results are doubtful; see the notes after them.", "structure": {"cell": {"a": 13.371, "b": 4.047, "c": 9.22, "beta": 133.11}, "sites": [["La", "4i", 0.2551, 0, 0.8481], ["La", "4i", 0.4176, 0, 0.6185], ["Cu", "2a", 0, 0, 0], ["O", "2b", 0, 0.5, 0], ["O", "4i", 0.0823, 0, 0.8941], ["O", "4i", 0.2046, 0, 0.5559], ["O", "4i", 0.3669, 0, 0.2988]], "relaxed_in": "r²SCAN", "starting_structure": "a calculated one, made by putting other elements into a structure from the Materials Project or the Crystallography Open Database and relaxing it with the learned potential PET-OMat"}, "values": {"electron_mass_mₑ": 1.4, "electron_masses_by_direction_mₑ": {"along b": 0.53, "along a": 5.7, "normal to the ab plane": "over 50"}, "electron_density_of_states_mass_mₑ": 4.3, "effective_density_of_conduction_states_at_300_K_per_cm3": 2.2e+20, "distance_to_the_next_conduction_band_of_its_spin_eV": 1.84, "hole_mass_mₑ": 0.73, "hole_masses_by_direction_mₑ": {"along b": 0.26, "at 3° from a": 4.7, "at 3° from the normal to the ab plane": "over 50"}, "hole_density_of_states_mass_mₑ": 2.7, "effective_density_of_valence_states_at_300_K_per_cm3": 1.1e+20, "distance_to_the_next_valence_band_of_its_spin_eV": 0.83}, "ground_state": {"method": "r²SCAN", "program": "dft", "energy_above_hull_meV_per_atom": 0, "magnetic_order": "antiferromagnetic"}, "notes_on_the_results": {"notes": ["Electrons: 0.53 mₑ along b, 5.73 along a and 280 normal to the ab plane, with a harmonic mean of 1.45. Their density-of-states mass, with all bands and valleys, is 4.26 mₑ. At the edge's own wavevector, the next band of its spin lies 2.21 eV higher. Among the states within 0.1 eV of the edge, that vertical distance falls to about 1.84 eV.", "Holes: 0.26 mₑ along b, 4.69 at 3° from a and 68 at 3° from the normal to the ab plane, with a harmonic mean of 0.73. Their density-of-states mass, with all bands and valleys, is 2.65 mₑ. At the edge's own wavevector, the next band of its spin lies 0.94 eV lower. Among the states within 0.1 eV of the edge, that vertical distance falls to about 0.83 eV.", "The gap of these bands, 1.06 eV, is well under HSE06's, 3.24, but HSE06 can overstate the gaps of such compounds, so either may be the nearer.", "The magnetic cell is twice as large as the crystal's primitive cell. That folds the bands, so the next band can be the same one, brought from another wavevector.", "The remaining notes are on the crystal's structure and ground state.", "Without a U, the gap in r²SCAN of a compound with moments on an open d shell can be several times too narrow."]}, "run_times": {"this_property": ["r²SCAN single point with band energies, 5 runs (24 atoms, 112 k-points, spin-polarised): from 35 s (bands at 76 k-points) to 3.3 min (bands at 298 k-points) on 16 vCPUs, summing to 8.3 min.", "BoltzTraP2, band interpolation and Boltzmann transport (24 atoms, 4 bands, 601 irreducible k-points): 5 s on 4 vCPUs (Intel Xeon).", "Together these used 2.2 vCPU-hours."]}}